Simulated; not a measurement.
{"formula": "ZrNiSn", "space_group": "F-43m", "property": "point defect", "of": {"defect": "Sn vacancy"}, "method": {"name": "r²SCAN supercell at one k-point, searched from several starting structures in PBEsol, corrected for its size, and set against HSE06's band edges", "program": "VASP 6.6.1, with our DFT code for the band edges and the permittivity, and pydefect 0.10.1 for the correction"}, "notes": ["The remaining notes are on the crystal's structure and ground state.", "In an intermetallic compound, boride, carbide or silicide of a transition metal, the gap in r²SCAN can be too wide as well as too narrow."], "caution": "Some of these results are doubtful; see the notes after them.", "structure": {"cell": {"a": 6.114}, "sites": [["Zr", "4a", 0, 0, 0], ["Ni", "4c", 0.25, 0.25, 0.25], ["Sn", "4b", 0.5, 0.5, 0.5]], "relaxed_in": "r²SCAN", "starting_structure": "a calculated one from the Materials Project"}, "values": {"host_band_gap_eV": 0.58, "stable_charges": [2, 1, 0], "further_charges_may_be_stable": true, "transition_levels": [{"charges": "+2/+1", "above_valence_band_eV": 0.16, "below_conduction_band_eV": 0.42}, {"charges": "+1/0", "above_valence_band_eV": 0.28, "below_conduction_band_eV": 0.3}], "formation_energy_with_fermi_level_at_valence_band_top_eV": {"+2": 3.08, "+1": 3.23, "0": 3.51}, "formation_energy_with_fermi_level_in_mid_gap_eV": 3.51, "growth_for_these_energies": {"favours_the_defect": "most", "chemical_potentials_from_elements_at_0_K_eV": {"Sn": -1.35}, "in_equilibrium_with": ["solid ZrNi from the Materials Project"]}, "opposite_growth": {"chemical_potentials_from_elements_at_0_K_eV": {"Sn": 0.0}, "in_equilibrium_with": ["elemental Sn"], "adds_to_formation_energy_eV": 1.35}, "unpaired_electrons": {"+2": 0, "+1": 1, "0": null}}, "ground_state": {"method": "r²SCAN", "program": "our DFT code", "energy_above_hull_meV_per_atom": 0, "magnetic_order": "none"}, "notes_on_the_results": {"notes": ["Charges from +2 to −2 were calculated, in a supercell of 48 atoms whose images lie 10.6 Å apart. There, at one mean-value k-point, away from Γ, VASP relaxed 13 defect structures with PBEsol, and then, with r²SCAN, the best at each charge that the defect held. A relaxation stops, often at its first step in the second functional, once it is predicted to gain under 4 meV more in the first or 8 meV in the second, and that gain is counted. One that runs out of steps may have up to 50 meV left. The size correction (after Kumagai and Oba) uses a static permittivity of 25.", "Aligned by the mean electrostatic potential, HSE06's valence-band top lies 0.13 eV below r²SCAN's, and its conduction-band bottom 0.14 eV below r²SCAN's, whose gap is 0.59 eV with the supercell's settings. These values leave out spin–orbit coupling, which hardly changes the ground state's gap. Unless it is said below, a deep level stays put while those edges move, so its depth changes by that edge's shift.", "At a charge of +1 and 0 the electron has a wide orbital made of the band's own states, so that electron's energy is counted from the conduction-band bottom, and moves with it from r²SCAN to HSE06.", "At a charge of 0, with two unpaired electrons and 52% of the atoms' spin on five Zr, its 4 nearest Ni (at first 2.65 Å away) move about 0.05 Å outwards, and its 6 nearest Zr (at first 3.06 Å away) move about 0.05 Å inwards. At a charge of +1, with one unpaired electron and 56% of the atoms' spin on six Zr, its 4 nearest Ni (at first 2.65 Å away) move about 0.05 Å outwards, and its 6 nearest Zr (at first 3.06 Å away) move by under 0.05 Å on average. At a charge of +2, its 4 nearest Ni (at first 2.65 Å away) move about 0.05 Å outwards, and its 6 nearest Zr (at first 3.06 Å away) move by under 0.05 Å on average.", "The following capture's numbers are only for information, and aren't settled, since a carrier has a wide orbital, which so small a cell confines. At a charge of +1 the defect can capture an electron from the conduction-band bottom, which frees 0.30 eV. The atoms then move, by 1.5 amu^½ Å in mass-weighted distance, and give 0.10 eV to phonons, so the emission peaks at 0.21 eV. They relax too little within the cell for the phonons' energy to be told from noise, but by a classical estimate the band is 0.17 eV wide at half its height at 300 K. As it came, that energy is 16 meV, for a Huang–Rhys factor of 5.8, which is only for information. The two states' parabolas cross 0.11 eV up, which is the classical barrier to capture without light. Any error in HSE06's gap passes into these energies.", "The spin isn't settled, since with no unpaired electrons the charge of 0 lies only about 0.07 eV higher than with two. This method has missed carriers that trap themselves on low-spin Co in its oxides, so it may miss one on Ni here, and a level near a band edge may in truth be deeper. That near the valence-band top, and at so high a charge, (+2/+1) may not lie in the gap at all, given the error of the correction for the cell's size.", "These further numbers aren't settled. A state at a charge of −1 isn't counted, since a carrier is too loosely held for this method to be trusted on its energy. If it is counted, then by r²SCAN's own states, at +2, +1, 0, −1 and −2, (0/−1) lies 0.05 eV below the conduction-band bottom. A carrier in a wide orbital is counted from its band edge there, and moves with it from r²SCAN to HSE06. The energy of so spread an electron depends on the cell. At its one k-point, the perfect crystal's lowest empty level lies 0.06 eV above the conduction-band bottom.", "The charge +1 is stable by only 0.06 eV, which is within this method's error, so it may not be stable at all. Each charge's spin was chosen at a k-point that splits degenerate levels, and in PBEsol unless another came close there, so a higher one may be the true one.", "The remaining notes are on the crystal's structure and ground state.", "Learned potentials relaxed some other structures of this formula and put them higher, and DFT didn't calculate them, so one may still be lower."], "on_the_method": {"known_error": "This sort of defect wasn't checked systematically, but donors' levels deeper than 0.1 eV were 0.4 eV from measured ones on average, and anion vacancies' 0.6 eV; formation energies were 0.5 eV off for Schottky and Frenkel pairs, nearly all in halides, and a like calculation of neutral oxygen vacancies was 0.8 eV off."}}, "run_times": {"this_property": ["Our DFT code, r²SCAN single point (3 atoms, 6×6×6 k-mesh): 6 s on 4 vCPUs (Intel Xeon Platinum 8259CL).", "Our DFT code, HSE06 single point with band energies (3 atoms, 7×7×7 k-mesh, bands at 2 k-points): 11 s on 16 vCPUs (AMD EPYC).", "Our DFT code, r²SCAN single point with band energies (3 atoms, 7×7×7 k-mesh, bands at 4 k-points): 3 s on 4 vCPUs (AMD EPYC 9R45).", "Our DFT code, r²SCAN DFPT Γ-point phonons, permittivity and Born charges with their ground state (3 atoms, 7×7×7 k-mesh, further k-points of its own for the field's response): 17 s on 4 vCPUs (Intel Xeon Platinum 8488C).", "pydefect, finite-size charge corrections, 16 runs: 2 to 4 s each on 4 vCPUs, summing to 43 s.", "Its runs, timed or not, include those on the perfect crystal, and any on an element, but not those behind its hull of competing phases."]}}